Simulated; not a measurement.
{"formula": "IrCuZn", "space_group": "C2/m", "property": "relaxed structure and formation energy", "method": {"name": "r²SCAN", "program": "dft", "known_error": "On alloys and other crystals with few anions or none in our tests, it missed measured formation enthalpies by 0.05 eV per atom and volumes by 1.5% on average. Its competing phases and elements may have used any of our builds. Put on one zero, their energies agreed within 0.13 meV per atom in nine of ten, but about one magnetic run in fifty ended in another state."}, "notes": ["A learned potential took the relaxation's first steps, and DFT finished it. No distortion of lower symmetry was looked for, except any that an order of spins or orbitals brings, so the crystal may be unstable against one.", "The values with spin–orbit coupling rest on a further run, with no atom moved. All the others leave it out.", "The hull is built from a list of measured and predicted phases of these elements, in the same method. Most of those were relaxed by a learned potential and then loosely by DFT, which in a few left the potential's cell as it was.", "In our tests the cohesive energies of 22 transition metals missed by 0.4 eV per atom on average, and a compound carries its elements' errors in proportion.", "The states at the Fermi level are averaged over about 0.1 eV.", "The formation energy is relative to fcc Ir, fcc Cu and hcp Zn.", "Our list of phases has no other structure of this formula, so none was compared."], "structure": {"cell": {"a": 8.413, "b": 3.796, "c": 5.264, "beta": 110.54}, "sites": [["Ir", "4i", 0.163, 0, 0.0816], ["Cu", "4i", 0.4988, 0, 0.7457], ["Zn", "4i", 0.1691, 0, 0.5856]], "relaxed_in": "r²SCAN", "before_relaxation": {"source": "a calculated one from the Alexandria database", "space_group": "C2/m", "cell": {"a": 8.501, "b": 3.844, "c": 5.328, "beta": 110.48}, "sites": [["Ir", "4i", 0.163, 0, 0.0813], ["Cu", "4i", 0.4993, 0, 0.7469], ["Zn", "4i", 0.1692, 0, 0.5859]]}}, "values": {"formation_energy_eV_per_atom": -0.063, "energy_above_hull_meV_per_atom": 98, "cohesive_energy_eV_per_atom": 4.23, "band_gap_eV": 0.0, "states_at_fermi_level_per_eV_per_atom": 0.38, "unenhanced_sommerfeld_coefficient_mJ_per_K2_per_mol_of_atoms": 0.89, "density_g_per_cm3": 13.55, "volume_Å3_per_atom": 13.12, "magnetic_order": "none", "formation_energy_with_spin_orbit_eV_per_atom": -0.063, "band_gap_with_spin_orbit_eV": 0.0, "states_at_fermi_level_with_spin_orbit_per_eV_per_atom": 0.38, "dimensions_of_bonding": 3, "is_polar": false, "nearest_neighbours_Å": {"Ir–Ir": 2.57, "Cu–Cu": 2.59, "Cu–Zn": 2.6}, "neighbours": {"Ir": "3 Ir (1 at 2.57 and 2 at 2.71 Å), 4 Zn (3 at 2.63 and 1 at 2.64 Å) and 5 Cu (2 at 2.63 and 3 at 2.67 Å) [cuboctahedron]", "Cu": "2 Cu at 2.59 and 2.67 Å, 5 Zn (1 at 2.60, 2 at 2.63 and 2 at 2.69 Å) and 5 Ir (2 at 2.63 and 3 at 2.67 Å) [cuboctahedron]", "Zn": "5 Cu (1 at 2.60, 2 at 2.63 and 2 at 2.69 Å), 4 Ir (3 at 2.63 and 1 at 2.64 Å) and 3 Zn at 2.67 Å [cuboctahedron]"}, "lowest_mixture_of_other_formulas": [{"formula": "IrZn", "space_group": "C2/m", "share_of_atoms": 0.667, "formation_energy_eV_per_atom": -0.24, "structure_is_from": "OQMD"}, {"formula": "Cu", "share_of_atoms": 0.333}], "energy_above_that_mixture_meV_per_atom": 98}, "notes_on_the_results": {"notes": ["No lower state came from starting with parallel or opposed spins."]}, "run_times": {"relaxation_and_ground_state": ["The learned potential PET-MAD, first guess at the structure, which DFT may not use (6 atoms): 10 s on 4 vCPUs (Intel Xeon).", "r²SCAN single point, 9 runs (6 atoms): from 9 s (120 k-points, spin-polarised) to 31 s (480 k-points, spin-polarised, light settings) on 4 vCPUs, summing to 2.9 min.", "r²SCAN single point, 4 runs (12 atoms, spin-polarised, light settings): from 11 s (243 k-points) to 24 s (270 k-points) on 16 vCPUs, summing to 59 s.", "r²SCAN relaxation, 2 runs (6 atoms): 7 s (480 k-points, 6 steps) and 13 s (1,200 k-points, 4 steps) on 16 vCPUs (AMD EPYC).", "r²SCAN single point with band energies (6 atoms, 576 k-points, bands at 761 k-points): 10 s on 16 vCPUs (AMD EPYC).", "r²SCAN single point with density of states (6 atoms, 288 k-points, 2,304-point k-mesh for the density of states): 8 s on 16 vCPUs (Intel Xeon).", "r²SCAN+SOC single point with density of states (6 atoms, 288 k-points, 2,304-point k-mesh for the density of states): 25 s on 16 vCPUs (AMD EPYC).", "Together these used 45 vCPU-minutes."]}}